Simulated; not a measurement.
{"material": "amorphous Ti₀.₇Sn₀.₃O₂ on 4H-SiC", "family": "amorphous insulators on GaN and silicon carbide", "design": {"channel": "4H-SiC", "host": "Ti", "guest": "Sn", "share": 0.3, "nitrogen": 0}, "what": "one cell of amorphous Ti₀.₇Sn₀.₃O₂", "formula": "Sn11Ti25O72", "method": "Quenched from the melt with the learned potential PET-MAD, which also gave the vibrations, and relaxed with its cell in r²SCAN (our DFT code). The gap with vibrations is from one snapshot, so its difference from the gap at rest is noisy. A gap is at Γ. It passes over one filled level for every 20 anions, and up to as many empty ones that are spread over fewer than ten atoms. Our DFT code is version 0.2.0, and VASP is version 6.6.1, in our patched build r10. PET-MAD gives forces in two ways, as the gradient of its energy and by a quicker direct prediction, which needn't agree with it. This cell was quenched with the gradient, and the glasses in the method's own check against measurements with the direct forces. The optical permittivity is from r²SCAN in VASP.", "check_against_measurements": {"summary": "Barriers for holes were compared with 18 photoemission values from three groups, mostly of simple oxides on GaN. A change of insulator within one group's values was 0.63 eV off, against 1.03 eV for predicting no change, but among the metal oxides alone it was hardly better than predicting no change. Barriers for electrons failed the same check (1.6 eV off, no better than no change), and oxynitrides, the interface's own dipole and the other properties are unchecked.", "properties": {"barrier for holes": {"bar": "missed, with an error in a change of 0.63 eV, where 0.5 was allowed and predicting no change gives 1.03", "least_change_taken_as_resolved": "0.65 eV"}}, "failed": {"barrier for electrons": "an error in a change of 1.63 eV, against a bar of 0.50 and 1.60 for predicting no change"}}, "known_limit": "Against 12 measured cases on GaN and SiC, ten of this method's conduction edges were within about 0.8 eV, as often high as low. MgO's was about 3 eV too low, and that of an oxide of Al and Ti 1.5 eV too high. So a change in the barrier for electrons between insulators was no better than predicting none.", "caveats": ["By our own rule, a cell is partly crystallised if its cations' strongest Bragg peak is over half a perfect crystal's. Glassy ones have 0.15 to 0.4 of it, and some lie between.", "The hybrid's gaps of these glasses can miss those of real films by about 2 eV either way. Silica's is 9.9 eV against a measured 8.9 (Afanas'ev and Stesmans, 2000), and MgO's barriers on GaN are 2.3 eV for holes and 0.1 for electrons, against a measured 1.2 and 2.8 (Supardan and colleagues, 2019)."], "quench_ps": 14.4, "partly_crystallised": false, "density_g_cm3": 4.025, "optical_permittivity_zz": 4.184, "gap_ev": {"r2scan": 3.333, "hse06": 4.457, "dielectric_dependent_pbe0": 5.11, "dielectric_dependent_pbe0_with_vibrations": 4.722}, "cations": {"Sn": {"anions_around": 5.727, "median_bond_angstrom": 2.058}, "Ti": {"anions_around": 5.04, "median_bond_angstrom": 1.893}}, "largest_force_left_ev_angstrom": 0.028, "structure_from_learned_potential": {"lattice_angstrom": [[11.533, 0.0, 0.0], [0.0, 11.533, 0.0], [0.0, 0.0, 11.533]], "sites_fractional": [["Ti", 0.3207, 0.9893, 0.8306], ["O", 0.5669, 0.4148, 0.2004], ["O", 0.5721, 0.2196, 0.5257], ["Ti", 0.6925, 0.4579, 0.1059], ["Ti", 0.53, 0.0581, 0.4392], ["Ti", 0.2245, 0.8855, 0.3375], ["O", 0.8619, 0.1375, 0.8895], ["Ti", 0.5212, 0.1995, 0.9394], ["Ti", 0.4212, 0.4712, 0.2868], ["O", 0.0312, 0.9538, 0.767], ["Sn", 0.8756, 0.546, 0.3419], ["O", 0.6792, 0.0372, 0.4933], ["O", 0.8528, 0.1884, 0.4358], ["Sn", 0.9763, 0.0035, 0.9206], ["Ti", 0.8234, 0.1672, 0.2599], ["Sn", 0.2777, 0.3227, 0.0443], ["Ti", 0.924, 0.8518, 0.7064], ["O", 0.2268, 0.1812, 0.1484], ["Ti", 0.7864, 0.4559, 0.6031], ["O", 0.8786, 0.5342, 0.7032], ["O", 0.7082, 0.3623, 0.9855], ["O", 0.8076, 0.4332, 0.4484], ["O", 0.2717, 0.696, 0.6421], ["Ti", 0.3384, 0.6111, 0.9578], ["O", 0.023, 0.3422, 0.5211], ["O", 0.6549, 0.5889, 0.0369], ["Sn", 0.1431, 0.5226, 0.1845], ["O", 0.2187, 0.9056, 0.5248], ["O", 0.4292, 0.9874, 0.5346], ["O", 0.3323, 0.1959, 0.4976], ["O", 0.2221, 0.7141, 0.9418], ["O", 0.0092, 0.7202, 0.7338], ["O", 0.8184, 0.5033, 0.1866], ["O", 0.5677, 0.9421, 0.3335], ["Ti", 0.0395, 0.2159, 0.1436], ["O", 0.9139, 0.6247, 0.9512], ["O", 0.6797, 0.2325, 0.2886], ["O", 0.7624, 0.7978, 0.1132], ["O", 0.562, 0.1636, 0.0879], ["Ti", 0.4966, 0.764, 0.3025], ["O", 0.0897, 0.5923, 0.517], ["O", 0.9382, 0.3933, 0.876], ["O", 0.0901, 0.6707, 0.1199], ["O", 0.2472, 0.8516, 0.1811], ["Ti", 0.2442, 0.0632, 0.5505], ["O", 0.3625, 0.7975, 0.3937], ["O", 0.4533, 0.6226, 0.2519], ["O", 0.4012, 0.8684, 0.7563], ["O", 0.2139, 0.3119, 0.8838], ["Sn", 0.3647, 0.8232, 0.5761], ["O", 0.3725, 0.3243, 0.2137], ["O", 0.4555, 0.1511, 0.3151], ["Sn", 0.9176, 0.7189, 0.0936], ["O", 0.8118, 0.8887, 0.3484], ["O", 0.3663, 0.5341, 0.8286], ["Ti", 0.7343, 0.1697, 0.5465], ["O", 0.0947, 0.1098, 0.5352], ["O", 0.4368, 0.3238, 0.973], ["O", 0.8499, 0.6698, 0.4704], ["O", 0.6245, 0.7172, 0.3778], ["O", 0.6595, 0.5458, 0.602], ["O", 0.0087, 0.8621, 0.0305], ["Ti", 0.542, 0.2472, 0.2166], ["O", 0.5592, 0.8247, 0.1653], ["O", 0.9448, 0.8684, 0.5532], ["O", 0.7636, 0.039, 0.186], ["O", 0.1111, 0.3668, 0.1096], ["O", 0.2561, 0.5067, 0.3201], ["Ti", 0.1291, 0.6433, 0.6568], ["Ti", 0.9316, 0.8096, 0.4054], ["Ti", 0.2867, 0.1909, 0.2977], ["Ti", 0.6058, 0.7357, 0.0347], ["O", 0.6042, 0.0014, 0.7472], ["O", 0.4547, 0.4198, 0.4262], ["Sn", 0.1514, 0.4408, 0.454], ["Ti", 0.0216, 0.2089, 0.4433], ["O", 0.5273, 0.7572, 0.5996], ["Sn", 0.279, 0.4047, 0.7564], ["O", 0.999, 0.1442, 0.2832], ["Sn", 0.7991, 0.2962, 0.8567], ["O", 0.0426, 0.1117, 0.0336], ["O", 0.1675, 0.2794, 0.3626], ["O", 0.6333, 0.7951, 0.8972], ["Sn", 0.6881, 0.7005, 0.5357], ["O", 0.7443, 0.7985, 0.6676], ["O", 0.0332, 0.4786, 0.3153], ["Ti", 0.7432, 0.0512, 0.795], ["O", 0.7642, 0.3182, 0.68], ["O", 0.9196, 0.6984, 0.2683], ["O", 0.4528, 0.6999, 0.0053], ["O", 0.2625, 0.0649, 0.7073], ["O", 0.0749, 0.8502, 0.3479], ["O", 0.8817, 0.2561, 0.1458], ["O", 0.2459, 0.043, 0.3482], ["Ti", 0.1739, 0.8252, 0.0417], ["O", 0.2699, 0.4138, 0.5802], ["O", 0.4197, 0.085, 0.9027], ["O", 0.8303, 0.9223, 0.8445], ["Ti", 0.4325, 0.3065, 0.5497], ["Ti", 0.7032, 0.9049, 0.2353], ["Sn", 0.5826, 0.836, 0.7445], ["O", 0.2868, 0.5045, 0.0754], ["O", 0.4241, 0.3171, 0.7036], ["O", 0.1266, 0.5189, 0.7622], ["O", 0.8106, 0.0949, 0.6633], ["O", 0.2153, 0.9446, 0.9431], ["O", 0.6539, 0.1902, 0.8459], ["Ti", 0.9686, 0.5375, 0.8306]]}, "structure_after_r2scan": {"lattice_angstrom": [[11.246, 0.166, -0.082], [0.166, 12.096, 0.179], [-0.082, 0.179, 11.089]], "sites_fractional": [["Ti", 0.2911, 0.9891, 0.8327], ["O", 0.5447, 0.43, 0.1848], ["O", 0.5943, 0.2715, 0.5176], ["Ti", 0.6855, 0.4985, 0.1086], ["Ti", 0.4886, 0.0348, 0.3989], ["Ti", 0.2041, 0.901, 0.3411], ["O", 0.8868, 0.1289, 0.8661], ["Ti", 0.5351, 0.105, 0.9624], ["Ti", 0.4053, 0.487, 0.2765], ["O", 0.0234, 0.9559, 0.7385], ["Sn", 0.8757, 0.5543, 0.3753], ["O", 0.6411, 0.0614, 0.4388], ["O", 0.847, 0.1954, 0.408], ["Sn", 0.9936, 0.9839, 0.9109], ["Ti", 0.8301, 0.1698, 0.2289], ["Sn", 0.2976, 0.3209, 0.0475], ["Ti", 0.9077, 0.8686, 0.6843], ["O", 0.2359, 0.1823, 0.1399], ["Ti", 0.7837, 0.4679, 0.6638], ["O", 0.9037, 0.5311, 0.7577], ["O", 0.7276, 0.3997, 0.0045], ["O", 0.8168, 0.4568, 0.5062], ["O", 0.2365, 0.6961, 0.6286], ["Ti", 0.3959, 0.6007, 0.9888], ["O", 0.0213, 0.3371, 0.519], ["O", 0.776, 0.6298, 0.0393], ["Sn", 0.1254, 0.5187, 0.1594], ["O", 0.2023, 0.9195, 0.5246], ["O", 0.4197, 0.979, 0.538], ["O", 0.3506, 0.1965, 0.494], ["O", 0.3081, 0.7278, 0.9897], ["O", 0.9885, 0.7354, 0.7044], ["O", 0.7642, 0.5051, 0.2478], ["O", 0.5229, 0.9226, 0.3061], ["Ti", 0.0545, 0.2109, 0.1095], ["O", 0.0016, 0.5602, 0.0165], ["O", 0.6822, 0.2394, 0.2251], ["O", 0.7701, 0.8331, 0.0831], ["O", 0.5849, 0.0215, 0.0829], ["Ti", 0.4751, 0.7598, 0.2962], ["O", 0.0523, 0.5755, 0.5091], ["O", 0.9786, 0.3456, 0.8936], ["O", 0.117, 0.6867, 0.1415], ["O", 0.2511, 0.8761, 0.1825], ["Ti", 0.2507, 0.0713, 0.5479], ["O", 0.3356, 0.7951, 0.3933], ["O", 0.4202, 0.6338, 0.2288], ["O", 0.3769, 0.8809, 0.7538], ["O", 0.2617, 0.3229, 0.8764], ["Sn", 0.3398, 0.8195, 0.5775], ["O", 0.3612, 0.3344, 0.2251], ["O", 0.4612, 0.1611, 0.291], ["Sn", 0.9239, 0.7095, 0.091], ["O", 0.7625, 0.8745, 0.3268], ["O", 0.3891, 0.5467, 0.8431], ["Ti", 0.7146, 0.1722, 0.5073], ["O", 0.0961, 0.1148, 0.5174], ["O", 0.4735, 0.2439, 0.0388], ["O", 0.8288, 0.691, 0.4751], ["O", 0.5805, 0.6993, 0.3978], ["O", 0.6652, 0.5732, 0.6602], ["O", 0.0083, 0.8359, 0.014], ["Ti", 0.5316, 0.275, 0.1919], ["O", 0.5658, 0.7944, 0.1526], ["O", 0.9115, 0.8953, 0.525], ["O", 0.7954, 0.0387, 0.1846], ["O", 0.1236, 0.3629, 0.0944], ["O", 0.2378, 0.5091, 0.3088], ["Ti", 0.0965, 0.636, 0.6518], ["Ti", 0.8998, 0.821, 0.3857], ["Ti", 0.2889, 0.1957, 0.2985], ["Ti", 0.6454, 0.7344, 0.0264], ["O", 0.5872, 0.0151, 0.8138], ["O", 0.4501, 0.4414, 0.4229], ["Sn", 0.1408, 0.4387, 0.4446], ["Ti", 0.0187, 0.2185, 0.431], ["O", 0.5057, 0.7625, 0.6176], ["Sn", 0.3055, 0.4321, 0.7512], ["O", 0.0091, 0.1664, 0.26], ["Sn", 0.815, 0.2825, 0.9138], ["O", 0.0582, 0.0901, 0.0255], ["O", 0.1697, 0.2851, 0.36], ["O", 0.5829, 0.7785, 0.8876], ["Sn", 0.6677, 0.7049, 0.5542], ["O", 0.7193, 0.8317, 0.6584], ["O", 0.0142, 0.4729, 0.2987], ["Ti", 0.7495, 0.0661, 0.8029], ["O", 0.7652, 0.3404, 0.7468], ["O", 0.9127, 0.6938, 0.2696], ["O", 0.5585, 0.5989, 0.0343], ["O", 0.2504, 0.0833, 0.7091], ["O", 0.05, 0.872, 0.329], ["O", 0.8869, 0.2424, 0.088], ["O", 0.2676, 0.0467, 0.3496], ["Ti", 0.1882, 0.8083, 0.0573], ["O", 0.2676, 0.4168, 0.5737], ["O", 0.3822, 0.0634, 0.9292], ["O", 0.8258, 0.9295, 0.8362], ["Ti", 0.4386, 0.3225, 0.5387], ["Ti", 0.682, 0.9207, 0.1876], ["Sn", 0.5621, 0.8693, 0.7425], ["O", 0.3028, 0.4974, 0.0722], ["O", 0.4494, 0.3481, 0.6947], ["O", 0.1433, 0.5212, 0.7708], ["O", 0.763, 0.1024, 0.6465], ["O", 0.1794, 0.924, 0.9279], ["O", 0.6743, 0.1762, 0.9079], ["Ti", 0.0091, 0.4844, 0.869]]}, "run_times": ["r²SCAN and HSE06 on the channel's crystal in our DFT code (8 atoms): 8 s on 16 vCPUs (Intel Xeon).", "melt and quench of the insulator on the channel with PET-MAD, 10 runs (279 atoms): 674 to 2,128 s each on 16 vCPUs (AMD EPYC, Intel Xeon).", "r²SCAN relaxation of the stack in our DFT code, 10 runs (375 atoms): 202 to 1,259 s each on 16 vCPUs (AMD EPYC, Intel Xeon).", "melt, quench and vibrations of the glass with PET-MAD, on its energy's gradient, 6 runs (108 atoms): 3,060 to 3,246 s each on 4 vCPUs (AMD EPYC).", "r²SCAN relaxation of the glass in our DFT code, 6 runs (108 atoms): 138 to 627 s each on 16 vCPUs (AMD EPYC, Intel Xeon).", "levels of the glass in our DFT code, once with HSE06 and twice with dielectric-dependent PBE0, 6 runs (108 atoms): 368 to 772 s each on 16 vCPUs (AMD EPYC, Intel Xeon)."]}